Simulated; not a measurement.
{"formula": "Y5AlSe4", "space_group": "I4/m", "property": "plasma frequency and Fermi velocity", "method": {"name": "r²SCAN", "program": "The DFT code and BoltzTraP2 26.3.1", "known_error": "In our tests on 28 metals, its plasma frequencies missed the measured ones by 13% in the median and were mostly too high, most of all in the magnets Fe and FeSn, at 1.7 and 2.6 times the measured."}, "notes": ["BoltzTraP2 interpolated the bands from 352 irreducible k-points. The sums over the Fermi surface are at 300 K, without spin–orbit coupling. The plasma frequency is Drude's, unscreened. All electrons are taken to have one mean free path λ, which isn't calculated. Correlations that make electrons heavier are left out."], "structure": {"cell": {"a": 9.237, "c": 5.807}, "sites": [["Y", "2a", 0, 0, 0], ["Y", "8h", 0.2044, 0.4021, 0], ["Al", "2b", 0, 0, 0.5], ["Se", "8h", 0.0983, 0.6973, 0]], "relaxed_in": "r²SCAN", "starting_structure": "a calculated one from the Alexandria database"}, "values": {"plasma_frequency_eV": 3.68, "rms_fermi_velocity_1e5_m_per_s": 6.46, "resistivity_times_mean_free_path_1e-16_ohm_m2": 23.7, "lowest_plasma_frequency_eV": 3.43, "highest_plasma_frequency_eV": 4.14, "resistivity_times_mean_free_path_along_best_axis_1e-16_ohm_m2": 19.2, "resistivity_times_mean_free_path_along_worst_axis_1e-16_ohm_m2": 26.8}, "ground_state": {"method": "r²SCAN", "program": "dft", "energy_above_hull_meV_per_atom": 3, "magnetic_order": "none"}, "notes_on_the_results": {"notes": ["The plasma frequency is 3.43 eV in the ab plane and 4.14 along c, with a root mean square of 3.68. On their own k-mesh, these sums have 0.31 states per eV and atom at the Fermi level.", "The resistivity times λ is 26.8 × 10⁻¹⁶ Ω m² in the ab plane and 19.2 along c, with a harmonic mean of 23.7."]}, "run_times": {"this_property": ["r²SCAN single point with band energies (10 atoms, 180 k-points, bands at 50 k-points): 23 s on 4 vCPUs (AMD EPYC).", "r²SCAN single point with band energies, 4 runs (10 atoms, 180 k-points): from 11 s to 26 s (both of those: bands at 320 k-points) on 16 vCPUs (AMD EPYC), summing to 65 s.", "BoltzTraP2, band interpolation and Boltzmann transport, 3 runs (10 atoms, 4 bands): from 3 s (50 irreducible k-points) to 4 s (352 irreducible k-points) on 4 vCPUs (Intel Xeon), summing to 11 s.", "Together these used 20 vCPU-minutes."]}}